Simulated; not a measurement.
{"formula": "Na3Cd2SbO6", "space_group": "C2/m", "property": "Mössbauer parameters", "of": {"nucleus": "121Sb"}, "method": {"name": "r²SCAN", "program": "dft", "known_error": "In our tests its isomer shifts missed 16 measured ones by 0.5 mm/s on average, and its quadrupole couplings missed 83 measured ones of various elements, three of them Sb's, by 10% in the median."}, "notes": ["The parameters are for atoms at rest. Velocities are for the γ ray of 37.13 keV. The coupling is eQVzz, for the ground level's tabulated quadrupole moment Q of −543 mb (Stone, IAEA, INDC(NDS)-0833, 2021).", "The isomer shift is against InSb, from the density at the nucleus by a straight line that is fitted to the measured shifts of 16 sites. In our tests that line put InSb itself at +0.47 mm/s, and not at zero. How well it ranks similar crystals hasn't been tested.", "Spin–orbit coupling is left out, which can move the gradients at and beside Sb. In our tests it moved some heavy elements' by next to nothing, and Bi's in Bi₂Se₃ by over half.", "The remaining notes are on the crystal's structure and ground state.", "The gap of an oxide of Zn, Cd, In or tetravalent Sn in r²SCAN is often half the real one."], "values": {"sites": {"Sb": {"isomer_shift_mm_per_s": 7.36, "quadrupole_coupling_mm_per_s": 0.9, "Vzz_1e21_V_per_m2": -2.05, "asymmetry": 0.49, "Vzz_axis": "at 13° to its shortest bond (to O)"}}}, "structure": {"cell": {"a": 5.693, "b": 9.811, "c": 5.739, "beta": 109.93}, "sites": [["Na", "2a", 0, 0, 0], ["Na", "4g", 0, 0.3312, 0], ["Cd", "4h", 0, 0.1667, 0.5], ["Sb", "2d", 0, 0.5, 0.5], ["O", "4i", 0.2793, 0, 0.7095], ["O", "8j", 0.2183, 0.3532, 0.7171]], "relaxed_in": "r²SCAN", "starting_structure": "a calculated one, made by putting other elements into a structure from the Materials Project or the Crystallography Open Database and relaxing it with the learned potential PET-OMat"}, "ground_state": {"method": "r²SCAN", "program": "dft", "energy_above_hull_meV_per_atom": 0, "magnetic_order": "none"}, "notes_on_the_results": {"notes": ["By Löwdin's projections, Sb's valence shell holds 1.04 s and 1.89 p electrons, of which the p orbital along the axis of Vzz holds 0.63 electrons, and the two across it 0.63 each on average. These counts move charge from anions to cations, so they compare only between sites with like neighbours, and to about 0.03 electron. In our tests an imbalance of under 0.2 electron followed the gradient poorly. In a few test crystals an s electron was worth about −19 mm/s of shift, and a p electron +1."]}, "run_times": {"this_property": ["r²SCAN single point with electric field gradients (12 atoms, 256 k-points): 25 s on 4 vCPUs (Intel Xeon).", "r²SCAN single point (12 atoms, 256 k-points): 34 s on 4 vCPUs (Intel Xeon).", "Together these used 3.9 vCPU-minutes."]}}